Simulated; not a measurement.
{"material": "amorphous Si₄₁Ca₂₅B₁₉Al₁₅ oxynitride with 10% N", "nominal_atomic_percent": {"Al": 5.99, "B": 7.59, "Ca": 9.98, "N": 6.01, "O": 54.07, "Si": 16.37}, "how_its_cells_were_made": "The learned potential PET-MAD-S 1.6 cooled 6 melts of about 100 atoms (starting temperature 4000 to 4400 K) at 110 to 120 K/ps, with its pressure corrected to DFT's, to 45% of their starting temperature, and then to 300 K in a few ps. VASP, in r²SCAN+rVV10 without spin, then relaxed each glass's atoms and volume at 0 K. Springs kept the hot anions from pairing. So fast a quench leaves more disorder than a real glass has, and the composition may really crystallise or unmix.", "cell": "Number 6 of 6. One cell's values scatter about the glass's.", "atoms_in_the_cell": {"Al": 6, "B": 8, "Ca": 10, "N": 6, "O": 54, "Si": 16}, "structure": {"method": "A learned potential's quench, last relaxed in r²SCAN+rVV10 by our DFT code.", "cubic_cell_side_angstrom": 10.938, "positions_angstrom": {"Al": [[3.29, 9.61, 6.95], [6.32, 3.04, 9.11], [8.51, 7.5, 7.56], [5.95, 9.68, 0.8], [3.4, 4.03, 6.72], [2.01, 2.57, 9.39]], "B": [[6.97, 1.22, 1.71], [6.44, 7.53, 2.52], [8.37, 4.02, 10.69], [8.37, 3.0, 3.07], [1.55, 10.84, 8.66], [6.96, 5.28, 3.69], [8.05, 4.53, 7.59], [8.08, 6.36, 5.67]], "Ca": [[6.33, 3.12, 5.11], [4.43, 6.77, 4.77], [8.68, 7.3, 0.29], [6.02, 4.45, 1.12], [9.35, 10.81, 2.66], [4.93, 10.28, 4.21], [10.73, 9.73, 6.24], [10.2, 7.05, 3.85], [9.63, 1.4, 10.19], [1.26, 6.66, 0.31]], "N": [[3.04, 1.3, 1.8], [0.16, 5.73, 9.33], [4.12, 5.64, 7.39], [8.07, 5.8, 6.97], [8.26, 7.83, 5.72], [6.14, 8.25, 3.74]], "O": [[1.71, 10.19, 7.44], [5.08, 1.54, 3.79], [8.79, 8.7, 3.22], [2.46, 10.03, 3.23], [9.05, 0.83, 6.57], [7.06, 10.82, 1.58], [6.02, 9.73, 10.02], [2.32, 3.3, 10.92], [3.29, 8.86, 5.34], [2.02, 9.84, 0.58], [10.75, 5.84, 1.84], [2.99, 3.7, 8.47], [0.12, 5.47, 6.62], [9.74, 3.76, 10.7], [10.26, 7.79, 7.62], [7.9, 8.06, 9.11], [0.71, 8.56, 4.63], [7.56, 2.93, 10.36], [1.24, 3.52, 2.31], [7.24, 3.91, 3.06], [2.13, 4.11, 5.61], [8.53, 10.58, 9.79], [3.33, 6.27, 9.68], [10.72, 2.88, 5.89], [0.11, 4.91, 4.17], [6.49, 1.25, 6.38], [4.32, 0.02, 6.65], [0.36, 2.86, 8.96], [6.7, 6.16, 2.5], [0.5, 10.4, 9.45], [8.52, 2.45, 4.5], [5.36, 1.65, 8.7], [7.26, 9.98, 7.56], [4.43, 2.69, 6.42], [7.46, 10.29, 4.95], [2.72, 7.31, 3.31], [4.46, 10.03, 1.66], [9.59, 3.49, 2.56], [3.94, 3.53, 2.11], [9.14, 4.03, 8.26], [10.47, 0.53, 4.53], [8.16, 5.74, 4.42], [7.86, 5.22, 0.02], [5.83, 1.95, 1.34], [5.82, 5.16, 4.52], [1.8, 7.2, 7.67], [10.78, 8.43, 0.28], [2.35, 0.93, 9.01], [5.21, 4.27, 9.83], [4.02, 8.42, 7.99], [6.56, 8.09, 1.26], [8.07, 1.82, 2.23], [10.64, 0.17, 0.89], [6.93, 3.73, 7.61]], "Si": [[0.55, 4.29, 5.61], [2.21, 8.62, 4.07], [5.03, 1.37, 7.16], [3.33, 6.99, 8.11], [0.32, 6.53, 7.86], [4.01, 4.92, 8.99], [0.43, 9.92, 0.1], [2.93, 10.53, 1.74], [9.75, 1.72, 5.29], [10.86, 4.43, 2.61], [7.59, 0.09, 6.41], [4.54, 1.98, 2.37], [7.4, 9.65, 9.2], [2.48, 2.91, 1.52], [10.42, 4.21, 9.25], [7.65, 8.69, 4.39]]}}, "density": {"method": "The volume that VASP's r²SCAN+rVV10 gave after the learned potential's quench.", "known_error": "It was 4% from the measured density (root mean square) in 45 oxide glasses and dense films.", "g_per_cm3": 2.6}, "thermal_conductivity": {"method": "Calculated by the harmonic theory of Allen and Feldman, in r²SCAN+rVV10 without spin, by our plane-wave PAW DFT code. That relaxed the cell's atoms again at its volume, to 0.003 eV/Å, and found its force constants by perturbation theory, at 500 eV and Γ. They were interpolated to 4×4×4 wavevectors, with the long-ranged forces of the Born charges. A mode's diffusivity sums its couplings to the others by the heat flux, and we gave that sum's delta function a Gaussian's standard deviation of 1.5 meV, which is four spacings of the lower half of the modes. The modes have Bose–Einstein statistics, and the structure is frozen at every temperature. Anharmonicity, the long free paths of sound waves, any electrons' heat and a film's interfaces are left out.", "known_error": "It usually reads low, and it failed its check on films. For about 55 bulk oxide glasses at room temperature, it gave a median 0.8 of the measured value, and 0.65 to 1.1 for eight in ten. About a quarter of those were measured as diffusivities, which we multiplied by our own heat capacities. For 19 oxide and nitride films the median was 0.8 too, but that range was 0.5 to 1.6, and it predicted the changes between one laboratory's films no better than assuming none. In–Zn and In–Ga–Zn oxides read 0.45 to 0.75, and no oxide of Hf or Zr could be checked. Other temperatures are nearly unchecked, and the cold values can be much lower still, as Si₃N₄'s was at 100 K.", "at_300_k_w_per_m_k": 0.878, "along_x_y_and_z_at_300_k_w_per_m_k": [0.862, 0.956, 0.815], "by_temperature_w_per_m_k": {"100 K": 0.479, "150 K": 0.641, "200 K": 0.748, "250 K": 0.823, "300 K": 0.878, "400 K": 0.952, "500 K": 0.997, "600 K": 1.03}}, "dielectric_response": {"method": "Perturbation theory in r²SCAN+rVV10 by our DFT code, on a shifted 2×2×2 mesh, with the ions' part from the harmonic modes at Γ. One soft mode can dominate that part in a cell.", "known_error": "These weren't themselves checked against measurements. In 356 oxide cells both constants were a median 2% above those of a method in VASP, whose static constant erred by about 25% against measured oxides. That one was 1.6 to 1.8 times too high for five of nine films with much La or Zr, and only 0.4 to 0.6 of the four highest measured constants, those of Nb₂O₅, SrTa₂O₆, LaLuO₃ and a bismuth borate.", "electronic_dielectric_constant": 2.61, "static_dielectric_constant": 7.9, "mean_born_charges_e": {"Al": 2.65, "B": 2.17, "Ca": 2.36, "N": -1.98, "O": -1.74, "Si": 3.07}}, "run_times": ["r²SCAN+rVV10 relaxation, perturbation theory with a field and Allen–Feldman sums in our DFT code (100 atoms): 398 s on 16 vCPUs (AMD EPYC)."]}